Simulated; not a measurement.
{"formula": "La2CuScTe5", "space_group": "Cmc2_1", "property": "Bader charges", "method": {"name": "r²SCAN+rVV10, with Bader's analysis of the density", "program": "our DFT code", "known_error": "In our tests on over 100 crystals, our DFT code's and VASP's mean charges of an element differed by 0.01 e in the median, and by about 0.3 e at most, in perchlorates, where our DFT code's match a calculation with all the electrons."}, "notes": ["Sites are numbered by element in the order of the structure's list, and are given only where an element's atoms differ by 0.05 e or more.", "A Bader charge is not an oxidation state: in a salt it's usually smaller, and in an alloy it also counts how the atoms share the space.", "Our own script averages the atoms' charges, and gives any maximum of the density on a bond between two like atoms of a non-metal or metalloid to those atoms.", "The values leave out spin–orbit coupling.", "The remaining notes are on the crystal's structure and ground state.", "r²SCAN+rVV10 puts Cu's and Ag's filled d levels too high, so such a compound's gap is typically 0.6 to 1.1 eV too narrow, and can close."], "caution": "The crystal's structure or ground state is in some doubt; see the notes after the results.", "values": {"mean_charges_e": {"La": 1.71, "Cu": 0.13, "Sc": 1.65, "Te": -1.04}, "charges_of_unlike_sites_e": {"Te1": -0.82, "Te2": -1.15, "Te3": -1.07, "Te4": -1.17, "Te5": -0.99}, "mean_basin_volumes_Å3": {"La": 23.0, "Cu": 15.6, "Sc": 11.8, "Te": 37.5}}, "structure": {"cell": {"a": 4.311, "b": 18.846, "c": 12.849}, "sites": [["La", "4a", 0, 0.1113, 0], ["La", "4a", 0, 0.1251, 0.3807], ["Cu", "4a", 0, 0.4266, 0.2355], ["Sc", "4a", 0, 0.1895, 0.678], ["Te", "4a", 0, 0.0445, 0.6333], ["Te", "4a", 0, 0.288, 0.0255], ["Te", "4a", 0, 0.3064, 0.3366], ["Te", "4a", 0, 0.3497, 0.6874], ["Te", "4a", 0, 0.5, 0.4057]], "relaxed_in": "r²SCAN+rVV10", "starting_structure": "a calculated one from the Alexandria database"}, "ground_state": {"method": "r²SCAN+rVV10", "program": "our DFT code", "energy_above_hull_meV_per_atom": 2, "magnetic_order": "none"}, "notes_on_the_results": {"notes": ["The remaining notes are on the crystal's structure and ground state.", "The ground state's band edges weren't searched for again with spin–orbit coupling, so its gap with that may be too wide."]}, "run_times": {"this_property": ["Our DFT code, r²SCAN+rVV10 single point with Bader charges (18 atoms, 80 k-points): 22 s on 16 vCPUs (AMD EPYC)."]}}